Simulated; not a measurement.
{"formula": "Tl5GaCl8", "space_group": "F-43m", "property": "spin–orbit splittings at the band edges", "method": {"name": "r²SCAN with spin–orbit coupling", "program": "dft", "known_error": "In our tests on 11 semiconductors with no atom heavier than tellurium, r²SCAN's split-off energies were typically 5% under the measured ones (in Carrier and Wei, arXiv:cond-mat/0403409), while its gaps are usually too narrow, and its spin splittings have had only one test against measurement (Sakano et al., arXiv:1205.3005)."}, "notes": ["The bands, and so the gap, were made self-consistent with spin–orbit coupling, with no atom moved.", "The remaining notes are on the crystal's structure and ground state.", "Without spin–orbit coupling, the gap in r²SCAN+rVV10 of a halide of Tl or Pb is typically about 10% too narrow.", "With spin–orbit coupling a gap in r²SCAN+rVV10 is usually too narrow, so it needn't be nearer the real one than the gap without."], "values": {"r²SCAN_gap_without_the_coupling_eV": 3.71, "r²SCAN_gap_with_the_coupling_eV": 3.56, "valence_top_at": "W", "conduction_bottom_at": "L", "valence_spin_splitting_meV": 28, "conduction_spin_splitting_meV": 0, "conduction_spin_splitting_coefficient_α_eV_Å": 0.08}, "structure": {"cell": {"a": 12.463}, "sites": [["Tl", "4a", 0, 0, 0], ["Tl", "16e", 0.6226, 0.6226, 0.6226], ["Ga", "4c", 0.25, 0.25, 0.25], ["Cl", "16e", 0.3511, 0.3511, 0.3511], ["Cl", "16e", 0.8593, 0.8593, 0.8593]], "relaxed_in": "r²SCAN+rVV10", "starting_structure": "a calculated one from the Alexandria database"}, "ground_state": {"method": "r²SCAN+rVV10", "program": "dft", "energy_above_hull_meV_per_atom": 70, "magnetic_order": "none"}, "notes_on_the_results": {"notes": ["Without the coupling, the valence edge at W has three levels within 287 meV. With it, the second pair of levels there lies 249 meV lower than the first, and the third 291 meV lower. The closest fit to one threefold level has a split-off energy of 57 meV. That doesn't count as a value, since the fit misses one of the levels by 8.1 meV.", "Without the coupling, the conduction edge isn't a threefold level that lies clear of the other bands, so it gets no split-off energy.", "Spins at the valence edge: the band's two branches lie 28 meV apart. The edge is a valley away from the k-points at which time reversal makes them meet, so it has no linear coefficient. Of such points the band comes nearest to the edge at X, 56 meV lower, near which its branches part by 2αk, with α of 0.14 eV Å across [1 0 0] and next to nothing along it.", "Spins at the conduction edge: the band's two branches lie within 1 meV of each other. Near L they part by 2αk, with a linear coefficient α of 0.08 eV Å across [1 1 1] and next to nothing along it. The spins circle round the point at right angles to k, in Rashba's pattern. Their component along any one axis makes up at most 50% of their squared length, with each direction of k weighted by its splitting squared. The points that are equivalent to it, or nearly, have other axes, and over them all the share is 33%. Rashba's pattern makes up 100% of the spins' squared length, with the same weights."]}, "run_times": {"this_property": ["r²SCAN single point, 2 runs (14 atoms): 7 s (3×3×3 k-mesh) and 12 s (5×5×5 k-mesh) on 4 vCPUs (AMD EPYC).", "r²SCAN single point with band energies, 2 runs (14 atoms, 3×3×3 k-mesh): 20 s (bands at 22 k-points) and 20 s (bands at 21 k-points) on 4 vCPUs.", "r²SCAN+SOC single point with band energies (14 atoms, 3×3×3 k-mesh, with a search for the band edges over many further k-points): 31 s on 16 vCPUs (AMD EPYC).", "Together these used 12 vCPU-minutes."]}}